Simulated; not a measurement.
{"formula": "Ag4Cl2F3", "space_group": "C2/c", "property": "magnetic ground state among collinear orders", "method": {"name": "r²SCAN", "program": "dft", "known_error": "On oxides and halides that come out as metals without a U in our tests, it told rightly whether a magnet has a net moment or is an antiferromagnet in 25 of 44, and gave moments to 32 of 38 that have no magnetic order. Its competing phases and elements may have used any of our builds. Put on one zero, their energies agreed within 0.13 meV per atom in nine of ten, but about one magnetic run in fifty ended in another state."}, "notes": ["The moments are spins alone, and a site's is that within a sphere whose radius is about 0.4 of its atom's shortest bond.", "A label such as Ag2 counts that element's sites, in the structure's order.", "Without a U, r²SCAN can turn an insulating oxide or halide with moments into a metal.", "r²SCAN can give a metal moments that are too large, or that the real one lacks, and can choose the wrong order."], "caution": "Some of these results are doubtful; see the notes after them.", "structure": {"cell": {"a": 8.838, "b": 12.27, "c": 6.56, "beta": 90.8}, "sites": [["Ag", "8f", 0.1136, 0.1847, 0.4907], ["Ag", "8f", 0.1439, 0.3743, 0.0053], ["Cl", "8f", 0.1956, 0.4403, 0.3626], ["F", "4e", 0, 0.7016, 0.25], ["F", "8f", 0.1302, 0.2052, 0.1324]], "relaxed_in": "r²SCAN", "starting_structure": "a calculated one from the Alexandria database"}, "values": {"magnetic_order": "antiferromagnetic", "kind_of_order_is_decided_in_this_method": false, "net_moment_μB_per_formula_unit": 0.0, "site_moments_μB": {"Ag2": [0.22, -0.22], "Cl": [0.11, -0.11], "F2": [0.04, -0.04]}, "list_of_orders": [{"order": "the ground state's order (spins opposed in all of the Ag2–Ag2 pairs at 3.58 Å, all at 4.00 Å and all at 4.18 Å)", "energy_meV_per_magnetic_atom": -1.7}, {"order": "parallel spins", "energy_meV_per_magnetic_atom": 0}, {"order": "spins opposed in all of the Ag2–Ag2 pairs at 3.58 Å, none at 4.00 Å and none at 4.18 Å", "energy_meV_per_magnetic_atom": 2.4}, {"order": "no moments", "energy_meV_per_magnetic_atom": 14.0}]}, "ground_state": {"method": "r²SCAN", "program": "dft", "energy_above_hull_meV_per_atom": 44}, "notes_on_the_results": {"notes": ["By their coarse meshes of k-points, the list's energies can be several meV off.", "The magnetic order is undecided, since the lowest states are too close to rank with confidence. One of them has a net moment of 1.0 μB per formula unit, and the values are for another. Spins are opposed in all of the Ag2–Ag2 pairs at 3.58 Å and in all at 4.00 Å. The spins form alternating (100) layers, 1.9 to 2.5 Å apart.", "This is the lowest state found from eight collinear starts. The list's distances and energies, per magnetic atom, are from rougher runs with fewer k-points, on the structure relaxed from parallel spins. With the full k-points, and relaxed only where that promised a gain, this state lies 0.6 meV per magnetic atom below parallel spins. Relaxing this order promised next to no gain, so its structure is the one to which the parallel start relaxed. The atoms that count as magnetic here are half of the Ag."]}}